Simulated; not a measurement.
{"formula": "EuIrIn4", "space_group": "Pmma", "property": "electric field gradients and quadrupole couplings", "method": {"name": "r²SCAN", "program": "dft", "known_error": "These runs use the DFT code's usual PAW data, as the ground state did."}, "notes": ["The gradients are for atoms at rest. Vzz is the tensor's principal value of largest size. A coupling is the size of eQVzz/h, for the isotope's tabulated quadrupole moment Q (Stone, IAEA, INDC(NDS)-0833, 2021). A site's number counts its element's sites in the structure's order.", "Spin–orbit coupling is left out, which can move the gradients at and beside Eu, Ir and In. In our tests it moved some heavy elements' by next to nothing, and Bi's in Bi₂Se₃ by over half.", "We haven't compared a gradient at Eu with measurement, so the known error doesn't cover it.", "The gradients are those of the magnetic state, whose order, uneven filling of the orbitals or slight distortion can give a site a gradient or an asymmetry that the structure's symmetry forbids. Where it makes a site's atoms differ, the largest is given. An NQR line leaves out the hyperfine field of that order, which would split it.", "The remaining notes are on the crystal's structure and ground state.", "r²SCAN puts Eu's filled 4f levels too high, which narrows the gap of a compound of divalent Eu or closes it, and its volume can be 5% too small.", "r²SCAN can choose the wrong magnetic order in a metal."], "caution": "Some of these results are doubtful; see the notes after them.", "structure": {"cell": {"a": 8.597, "b": 4.346, "c": 7.564}, "sites": [["Eu", "2e", 0.25, 0, 0.3928], ["Ir", "2e", 0.25, 0, 0.8039], ["In", "2a", 0, 0, 0], ["In", "2f", 0.25, 0.5, 0.0616], ["In", "4j", 0.0652, 0.5, 0.687]], "relaxed_in": "r²SCAN", "starting_structure": "a calculated one from the Open Quantum Materials Database"}, "values": {"sites": {"Eu": {"Vzz_1e21_V_per_m2": -9.32, "asymmetry": 0.89, "isotope": "151Eu", "quadrupole_coupling_size_MHz": 204, "highest_NQR_line_MHz": 54.8}, "Ir": {"Vzz_1e21_V_per_m2": 0.88, "asymmetry": 0.47, "Vzz_axis": "along c", "isotope": "191Ir", "quadrupole_coupling_size_MHz": 17.5, "highest_NQR_line_MHz": 9.04}, "In1": {"Vzz_1e21_V_per_m2": -28.7, "asymmetry": 0.1, "isotope": "115In", "quadrupole_coupling_size_MHz": 536, "highest_NQR_line_MHz": 89.2}, "In2": {"Vzz_1e21_V_per_m2": 6.4, "asymmetry": 0.21, "isotope": "115In", "quadrupole_coupling_size_MHz": 119, "highest_NQR_line_MHz": 19.8}, "In3": {"Vzz_1e21_V_per_m2": 10.5, "asymmetry": 0.47, "isotope": "115In", "quadrupole_coupling_size_MHz": 197, "highest_NQR_line_MHz": 32.2}}}, "ground_state": {"method": "r²SCAN", "program": "dft", "energy_above_hull_meV_per_atom": 5, "magnetic_order": "antiferromagnetic", "kind_of_order_is_decided_in_this_method": false}, "notes_on_the_results": {"notes": ["At Ir, a coarser mesh of k-points changes the gradient by 13%.", "By Löwdin's projections in the DFT code, Ir's d orbitals hold 8.19 electrons, and dxy + dx²−y² − (dxz + dyz)/2 − dz² is −0.03, with z along the axis of Vzz. These counts move charge from anions to cations, so they compare only between sites with like neighbours, and to about 0.03 electron. A positive imbalance makes Vzz more positive, but uneven p orbitals, which aren't counted, often outweigh it.", "The gradient at Ir is less sure than the known error says.", "At Eu, In1, In2 and In3, a coarser mesh of k-points may change the gradient by up to a quarter, or by 0.04 × 10²¹ V/m² where it is small.", "Where the asymmetry is near 1, Vzz's sign and axis say little.", "The remaining notes are on the crystal's structure and ground state.", "The magnetic order is undecided, since the lowest states are too close to rank with confidence.", "Spin–orbit coupling takes the ground state's density of states at the Fermi level from 0.41 to 0.56 per eV per atom."]}, "run_times": {"this_property": ["r²SCAN single point with electric field gradients (24 atoms, 330 k-points, spin-polarised): 3.3 min on 16 vCPUs (Intel Xeon).", "r²SCAN single point with electric field gradients on a coarser k-mesh as a check (24 atoms, 180 k-points, spin-polarised): 59 s on 16 vCPUs (Intel Xeon).", "r²SCAN single point (24 atoms, 180 k-points, spin-polarised): 93 s on 16 vCPUs (AMD EPYC).", "Together these used 94 vCPU-minutes."]}}